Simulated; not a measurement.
{"formula": "Nb5Rh", "space_group": "Cmmm", "property": "Bader charges", "method": {"name": "r²SCAN, with Bader's analysis of the density", "program": "our DFT code", "known_error": "In our tests on over 100 crystals, our DFT code's and VASP's mean charges of an element differed by 0.01 e in the median, and by about 0.3 e at most, in perchlorates, where our DFT code's match a calculation with all the electrons."}, "notes": ["Sites are numbered by element in the order of the structure's list, and are given only where an element's atoms differ by 0.05 e or more.", "A Bader charge is not an oxidation state: in a salt it's usually smaller, and in an alloy it also counts how the atoms share the space.", "Our own script averages the atoms' charges, and gives any maximum of the density on a bond between two like atoms of a non-metal or metalloid to those atoms.", "Electrons between the atoms, as in an electride, count as an atom's unless the density has a maximum there."], "structure": {"cell": {"a": 4.622, "b": 13.671, "c": 3.264}, "sites": [["Nb", "2a", 0, 0, 0], ["Nb", "4i", 0, 0.3356, 0], ["Nb", "4j", 0, 0.1641, 0.5], ["Rh", "2c", 0.5, 0, 0.5]], "relaxed_in": "r²SCAN", "starting_structure": "a calculated one from the Alexandria database"}, "values": {"mean_charges_e": {"Nb": 0.28, "Rh": -1.4}, "charges_of_unlike_sites_e": {"Nb1": 0.56, "Nb2": 0.34, "Nb3": 0.08}, "mean_basin_volumes_Å3": {"Nb": 16.6, "Rh": 20.1}}, "ground_state": {"method": "r²SCAN", "program": "our DFT code", "energy_above_hull_meV_per_atom": 25, "magnetic_order": "none"}, "run_times": {"this_property": ["Our DFT code, r²SCAN single point with Bader charges (6 atoms, 864 k-points): 17 s on 4 vCPUs (AMD EPYC)."]}}